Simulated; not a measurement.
{"formula": "RhSi", "space_group": "Pnma", "property": "optical response and colour of a metal", "method": {"name": "r²SCAN", "program": "our DFT code", "known_error": "In our tests on 21 metals, its reflectance near 633 nm missed the measured one by 4 percentage points in the median, but by 19 to 28 in copper, TiN and AuAl₂, and in an earlier test by 38 in VN."}, "notes": ["The spectrum is that of independent particles, without local fields or spin–orbit coupling. The free electrons' damping isn't calculated, but taken as 0.1 eV. The transitions between bands are smeared by 0.1 eV, and their lifetimes, which would smooth peaks and dips, are left out.", "A reflectance is a flat surface's at normal incidence, and the colour is that of its mirror reflection in daylight. They and ε are means over polarisations. The film is free-standing and has that mean ε, and the sunlight is AM1.5G. The sphere is far smaller than the wavelength, and a value for a range is a mean over photon energy.", "The lowest plasmon is taken as the first energy at which ε₁ rises through zero with an ε₂ under 2, or under 5 if that zero is sharp. The strongest peak of energy loss can lie far higher. Over 8 eV ε₁ often grazes zero, so the plasmon can be many eV wide, and another zero could have counted. Its energy hasn't been tested against measurement."], "caution": "The crystal's structure or ground state is in some doubt; see the notes after the results.", "structure": {"cell": {"a": 5.545, "b": 3.089, "c": 6.379}, "sites": [["Rh", "4c", 0.0021, 0.25, 0.2026], ["Si", "4c", 0.1838, 0.25, 0.5568]], "relaxed_in": "r²SCAN", "starting_structure": "a calculated one from the Materials Project"}, "values": {"unscreened_plasma_energy_of_free_electrons_eV": 2.51, "least_unscreened_plasma_energy_over_polarisations_eV": 1.22, "polarisation_of_plasmon_and_onset": "along b", "lowest_plasmon_eV": 21.33, "interband_onset_eV": null, "reflectance_percent": {"450 nm": 50, "550 nm": 44, "633 nm": 42, "650 nm": 42}, "permittivity_at_633_nm": {"ε1": 19, "ε2": 10}, "interband_ε2": {"0.5 eV": 23, "0.75 eV": 12, "1 eV": 6.4, "1.25 eV": 5.8, "1.5 eV": 6.4, "2 eV": 11, "3 eV": 19, "5 eV": 11}, "colour_CIELAB": {"L*": 72, "a*": 0, "b*": -6, "C*": 6}, "sunlight_absorbed_by_an_opaque_piece_percent": 56, "daylight_through_a_10_nm_film_percent": 26, "width_of_hyperbolic_range_eV": 0.34, "absorption_of_a_small_sphere_in_water_um2_per_um3": {"400 to 700 nm": 7.1, "700 to 1350 nm": 4.5}, "mean_interband_ε2_from_800_to_2500_nm": 9.4}, "measured": ["Measured on RhSi (P213): plasma energy 1.39 eV (give or take 0.08, from 10 to 295 K, by optical reflectivity, on a single crystal).", "Measured on RhSi (P213): plasma energy 1.39 eV (Drude fit to the optical conductivity from reflectivity)."], "ground_state": {"method": "r²SCAN", "program": "our DFT code", "energy_above_hull_meV_per_atom": 0, "magnetic_order": "none"}, "notes_on_the_results": {"notes": ["Our DFT code found the electrons' ground state again for the spectrum, with its own PAW datasets, at the structure that an earlier build had relaxed. The spectrum's ε₁ includes, at each photon energy, the part from the empty bands above those that are summed, and from the atoms' cores where their datasets allow that.", "The free electrons' plasma energy is 2.51 eV (1.2 along a, 3.5 along b and 2.3 along c). The plasmon is given for light polarised along b, where the crystal conducts best. That polarisation's ε₁ first rises through zero at 1.20 eV, but with an ε₂ of 6.6 that is too damped to count as a plasmon. The lowest zero that is sharp, or has little loss, is the plasmon at 21.33 eV.", "Up to 8 eV, the mean ε₂ of the transitions between bands has local peaks of 21 at 2.7 eV and 11 at 6.3 eV. For light polarised along b, the ε₂ of the transitions between bands is already over 1 at 0.3 eV, the lowest energy that is looked at, so no onset is given. A clear window, in which it stays under 1 just above the plasmon, is looked for only where the plasmon lies under 5 eV.", "At 633 nm, by axis, ε is 23 + 10i along a, 10 + 8.3i along b and 23 + 12i along c. Depending on the polarisation, it reflects 45% along a, 35% along b and 46% along c, a contrast of 12 points by the unrounded values.", "Between 0.5 and 5 eV, a small sphere of it in water absorbs with its most prominent peak at 1.14 eV, where its cross-section for each volume is 6.8 μm² per μm³ and ε is −2.2 + 6.9i for the polarisation that absorbs most. By 5 eV that cross-section has risen further, to 31. The sphere's plasmon needs ε₁ near −3.5 and a small ε₂.", "From 0.66 eV to 1.00 eV the crystal is hyperbolic: ε₁ is negative for one polarisation and positive for another, and in both larger in size than ε₂. The loss matters least at 0.84 eV, where ε is 14 + 2.9i along a, −21 + 14i along b and 11 + 12i along c. Its lower end is set by the negative ε₁, where ε is −38 + 38i along b. Its upper end is set by the negative ε₁, where ε is −8.1 + 8.3i along b.", "The remaining notes are on the crystal's structure and ground state.", "Only estimates put some other structures of this formula higher, so one may still be lower. They rest partly on a stored DFT result in VASP's r²SCAN, shifted by a fit to the scale of our DFT code's r²SCAN, and partly on a structure that a learned potential relaxed, and DFT didn't."]}, "run_times": {"this_property": ["Our DFT code, r²SCAN single point with independent-particle optics (8 atoms, 540 k-points, 57 empty bands, k·p interpolation between 270 of the k-points): 17 s on 16 vCPUs (Intel Xeon)."]}}